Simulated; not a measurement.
{"formula": "Ba2VN3", "space_group": "Cmce", "property": "Raman spectrum", "method": {"name": "harmonic modes at Γ, from force constants, Born charges and Raman tensors by perturbation theory in r²SCAN, with Placzek's formula for a powder's areas at 532 nm and 300 K, off resonance", "program": "The DFT code, with our own scripts for the modes, their symmetries and their areas", "known_error": "In our tests on 40 insulators, half of 110 measured Raman lines were met within 1.4%, and nine in ten within 7%; the line of largest area was the one that is measured strongest in 8 of 10 crystals (whose spectra we took from memory), and no efficiency was set against a measured one."}, "notes": ["Strongest means of largest area. Widths aren't calculated, and a narrow line may stand taller.", "Only a few kinds of bond are examined in naming a mode's motion, so it may also stretch others.", "The remaining notes are on the crystal's structure and ground state.", "The gap in r²SCAN is typically 20 to 30% too narrow, by our tests."], "caution": "Some of these results are doubtful; see the notes after them.", "structure": {"cell": {"a": 5.885, "b": 11.576, "c": 12.998}, "sites": [["Ba", "8f", 0, 0.0558, 0.1456], ["Ba", "8f", 0, 0.1411, 0.5775], ["V", "8f", 0, 0.245, 0.3321], ["N", "8e", 0.25, 0.277, 0.25], ["N", "8f", 0, 0.0961, 0.3658], ["N", "8f", 0, 0.1665, 0.9426]], "relaxed_in": "r²SCAN", "starting_structure": "a calculated one from the Materials Project"}, "values": {"lines_allowed_by_symmetry": 36, "strongest_line_cm-1": 813, "strongest_line_percent_of_area": 19, "strongest_line_efficiency_1e-9_per_cm_per_sr": 850, "total_efficiency_1e-9_per_cm_per_sr": 4600, "lines": [{"frequency_cm-1": 54, "symmetry": "B1g", "area_percent_of_strongest": 1, "kinetic_energy_and_motion": "Ba 93%"}, {"frequency_cm-1": 62, "symmetry": "Ag", "area_percent_of_strongest": 27, "kinetic_energy_and_motion": "Ba 86%"}, {"frequency_cm-1": 64, "symmetry": "B2g", "area_percent_of_strongest": 33, "kinetic_energy_and_motion": "N 53%, Ba 42%"}, {"frequency_cm-1": 68, "symmetry": "B3g", "area_percent_of_strongest": 27, "kinetic_energy_and_motion": "Ba 98%"}, {"frequency_cm-1": 76, "symmetry": "Ag", "area_percent_of_strongest": 23, "kinetic_energy_and_motion": "Ba 66%, N 18%, V 16%"}, {"frequency_cm-1": 76, "symmetry": "B1g", "area_percent_of_strongest": 14, "kinetic_energy_and_motion": "Ba 77%"}, {"frequency_cm-1": 88, "symmetry": "B2g", "area_percent_of_strongest": 2, "kinetic_energy_and_motion": "Ba 64%, N 34%"}, {"frequency_cm-1": 99, "symmetry": "B3g", "area_percent_of_strongest": "<1", "kinetic_energy_and_motion": "Ba 98%"}, {"frequency_cm-1": 109, "symmetry": "B2g", "area_percent_of_strongest": 5, "kinetic_energy_and_motion": "Ba 93%"}, {"frequency_cm-1": 110, "symmetry": "B3g", "area_percent_of_strongest": 3, "kinetic_energy_and_motion": "Ba 95%"}, {"frequency_cm-1": 115, "symmetry": "Ag", "area_percent_of_strongest": 35, "kinetic_energy_and_motion": "Ba 99%"}, {"frequency_cm-1": 120, "symmetry": "Ag", "area_percent_of_strongest": 18, "kinetic_energy_and_motion": "Ba 85%"}, {"frequency_cm-1": 126, "symmetry": "B3g", "area_percent_of_strongest": "<1", "kinetic_energy_and_motion": "Ba 93%"}, {"frequency_cm-1": 146, "symmetry": "B1g", "area_percent_of_strongest": "<1", "kinetic_energy_and_motion": "N 39%, V 35%, Ba 26%"}, {"frequency_cm-1": 155, "symmetry": "Ag", "area_percent_of_strongest": 21, "kinetic_energy_and_motion": "Ba 58%, N 23%, V 18%"}, {"frequency_cm-1": 205, "symmetry": "B3g", "area_percent_of_strongest": "<1", "kinetic_energy_and_motion": "V 51%, N 38%"}, {"frequency_cm-1": 227, "symmetry": "B1g", "area_percent_of_strongest": 7, "kinetic_energy_and_motion": "N 97%"}, {"frequency_cm-1": 227, "symmetry": "B3g", "area_percent_of_strongest": 5, "kinetic_energy_and_motion": "V 49%, N 47%"}, {"frequency_cm-1": 232, "symmetry": "Ag", "area_percent_of_strongest": 26, "kinetic_energy_and_motion": "N 79%, V 16%"}, {"frequency_cm-1": 253, "symmetry": "B1g", "area_percent_of_strongest": 31, "kinetic_energy_and_motion": "N 95%"}, {"frequency_cm-1": 259, "symmetry": "B2g", "area_percent_of_strongest": 7, "kinetic_energy_and_motion": "N 87%"}, {"frequency_cm-1": 311, "symmetry": "Ag", "area_percent_of_strongest": 46, "kinetic_energy_and_motion": "N 64%, V 35%"}, {"frequency_cm-1": 319, "symmetry": "B3g", "area_percent_of_strongest": 15, "kinetic_energy_and_motion": "N 84%, V 16%"}, {"frequency_cm-1": 370, "symmetry": "B2g", "area_percent_of_strongest": 13, "kinetic_energy_and_motion": "N 97%"}, {"frequency_cm-1": 394, "symmetry": "B1g", "area_percent_of_strongest": 1, "kinetic_energy_and_motion": "N 72%, V 27%"}, {"frequency_cm-1": 400, "symmetry": "B3g", "area_percent_of_strongest": 6, "kinetic_energy_and_motion": "N 92%"}, {"frequency_cm-1": 419, "symmetry": "Ag", "area_percent_of_strongest": 25, "kinetic_energy_and_motion": "N 90%"}, {"frequency_cm-1": 435, "symmetry": "B3g", "area_percent_of_strongest": "<1", "kinetic_energy_and_motion": "N 91%"}, {"frequency_cm-1": 479, "symmetry": "Ag", "area_percent_of_strongest": 17, "kinetic_energy_and_motion": "N 59%, V 40%"}, {"frequency_cm-1": 495, "symmetry": "B2g", "area_percent_of_strongest": 1, "kinetic_energy_and_motion": "V 79%, N 21%"}, {"frequency_cm-1": 677, "symmetry": "B1g", "area_percent_of_strongest": 11, "kinetic_energy_and_motion": "N 83%, V 17%; stretches V–N"}, {"frequency_cm-1": 695, "symmetry": "Ag", "area_percent_of_strongest": 4, "kinetic_energy_and_motion": "N 65%, V 35%; stretches V–N"}, {"frequency_cm-1": 710, "symmetry": "B3g", "area_percent_of_strongest": 10, "kinetic_energy_and_motion": "N 68%, V 32%; stretches V–N"}, {"frequency_cm-1": 788, "symmetry": "B3g", "area_percent_of_strongest": 1, "kinetic_energy_and_motion": "N 77%, V 23%; stretches V–N"}, {"frequency_cm-1": 813, "symmetry": "Ag", "area_percent_of_strongest": 100, "kinetic_energy_and_motion": "N 84%, V 16%; stretches V–N"}, {"frequency_cm-1": 913, "symmetry": "B3g", "area_percent_of_strongest": "<1", "kinetic_energy_and_motion": "N 97%; stretches V–N"}], "optical_modes_by_where_symmetry_allows_them": {"Raman": "11Ag + 7B1g + 6B2g + 12B3g", "infrared": "11B1u + 10B2u + 6B3u", "neither Raman nor infrared": "6Au"}, "mean_electronic_permittivity": 6.43}, "ground_state": {"method": "r²SCAN", "program": "dft", "energy_above_hull_meV_per_atom": 0, "magnetic_order": "none"}, "notes_on_the_results": {"notes": ["In the vibration at 813 cm⁻¹, with the largest move of an atom taken as 0.1 Å, the first-order changes of length include −0.02 to +0.12 Å for V–N (1.76 to 1.86 Å long, and changing most at 1.76) and −0.10 to +0.01 Å for Ba–N (2.80 to 3.25 Å long, and changing most at 2.93).", "For the three strongest lines, the sites with at least 15% of the kinetic energy are: N3 (46%), N2 (38%) and V (16%) in the Ag line at 813 cm⁻¹; N3 (64%) and V (35%) in the Ag line at 311 cm⁻¹; Ba2 (70%) and Ba1 (28%) in the Ag line at 115 cm⁻¹. An element's sites are numbered in the structure's order.", "With a least direct gap of only 1.78 eV in r²SCAN, the Raman strengths are rough, and in our test a gap of 1.2 eV gave ZnO the wrong strongest line. They grow fast as a gap narrows, so any error in the gap shows in them, and a laser of 2.33 eV that is near the real gap, or above it, gives other strengths, by resonance.", "A separate calculation of its harmonic spectrum, by frozen waves, found no imaginary mode at its own wavevectors.", "The remaining notes are on the crystal's structure and ground state.", "Learned potentials relaxed some other structures of this formula and put them higher, and DFT didn't calculate them, so one may still be lower."]}, "run_times": {"this_property": ["r²SCAN DFPT Γ-point phonons, permittivity and Born charges with their ground state (24 atoms, 48 k-points, further k-points of its own for the field's response): 1.9 min on 16 vCPUs (AMD EPYC).", "r²SCAN DFPT Raman tensors and χ⁽²⁾ with their ground state (24 atoms, 32 k-points, 108-point k-mesh for the density and further k-points of its own for the field's response): 2.6 min on 16 vCPUs (AMD EPYC).", "Together these used 73 vCPU-minutes."]}}